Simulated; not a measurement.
{"formula": "BaCaCoO4", "space_group": "P2_1/m", "property": "refractive index and optical absorption", "method": {"name": "r²SCAN+U by independent particles, moved to HSE06's gap, without excitons, local fields, phonons or spin–orbit coupling", "program": "dft", "known_error": "We have no test on magnets, and in our tests on 54 other crystals with direct gaps over 1.2 eV, it missed the refractive index measured below the gap by 3% on average."}, "notes": ["In a magnet one shift for all transitions is crude, and those within an ion's own shell, which colour many such crystals, are missing.", "The onsets share the error of HSE06's gap. In our tests on 44 magnetic insulators of 3d metals, HSE06 missed the measured gap, mostly an edge of absorption, by 0.7 eV on average, and was usually too wide.", "The remaining notes are on the crystal's structure and ground state.", "In our tests on oxides, the gap in r²SCAN with a U missed measured ones by 0.5 eV on average, and was about as often too wide as too narrow.", "r²SCAN+U can choose the wrong magnetic order, or give one to a crystal that really has none."], "structure": {"cell": {"a": 5.673, "b": 5.771, "c": 7.158, "beta": 108.22}, "sites": [["Ba", "2e", 0.2196, 0.25, 0.4317], ["Ca", "2e", 0.3014, 0.25, 0.9589], ["Co", "2e", 0.7483, 0.25, 0.8246], ["O", "2e", 0.9388, 0.25, 0.6661], ["O", "2e", 0.9458, 0.25, 0.0687], ["O", "4f", 0.4675, 0.5115, 0.219]], "relaxed_in": "r²SCAN+U (U = 2.3 eV on Co)", "starting_structure": "a calculated one from the Alexandria database"}, "values": {"refractive_index_at_long_wavelengths": 1.97, "electronic_permittivity": 3.89, "refractive_index_at_589_nm": 2.06, "refractive_index_at_589_nm_by_polarisation": {"nearly perpendicular to the ac plane": 2.0, "at 25° from c": 2.06, "at 43° from a": 2.11}, "birefringence_at_long_wavelengths": 0.097, "birefringence_at_589_nm": 0.114, "abbe_number": 14, "onset_of_direct_absorption_at_1_per_μm_eV": 3.29, "onset_above_band_gap_eV": 0.04, "onset_of_direct_absorption_at_10_per_μm_eV": 3.74, "direct_absorption_at_589_nm_per_μm": 0, "efficiency_of_an_ideal_solar_cell_0.5_μm_thick_by_direct_absorption_percent": 2.3}, "ground_state": {"method": "r²SCAN+U", "program": "dft", "energy_above_hull_meV_per_atom": 99, "magnetic_order": "antiferromagnetic"}, "notes_on_the_results": {"notes": ["Every transition is moved up by 1.35 eV, which makes the least direct gap 3.28 eV, as in HSE06. The band gap in HSE06 is 3.25 eV, and without phonons nothing is absorbed between the two.", "The transition across r²SCAN+U's least direct gap is forbidden or nearly so: its Kane energy 2|p|²/m is under 0.01 eV. No transition at that point up to 3.0 eV higher has a mean Kane energy of 1 eV.", "The polarisations' onsets lie close together: their spread, from where one reaches 1 per μm to where all do, is 0.02 eV.", "Up to 10 eV, the mean ε₂, smoothed by 0.1 eV, has peaks of 3.9 at 4.2 eV, 3.3 at 4.7 eV, 3.0 at 6.2 eV and 3.3 at 7.0 eV."]}, "run_times": {"this_property": ["HSE06 single point with band energies (28 atoms, 18 k-points, bands at 8 k-points, spin-polarised): 77 s on 16 vCPUs (AMD EPYC).", "r²SCAN+U single point with independent-particle optics (28 atoms, 100 k-points, 274 bands, k·p interpolation between the k-points, spin-polarised): 4.7 min on 16 vCPUs (AMD EPYC).", "r²SCAN+U single point with independent-particle optics (28 atoms, 100 k-points, 1 k-point for the optics, 102 empty bands, spin-polarised): 2.0 min on 16 vCPUs (AMD EPYC).", "Together these used 2.1 vCPU-hours."]}}